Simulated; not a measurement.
{"formula": "Zn2Si2As3P", "space_group": "C2", "property": "point defect", "of": {"defect": "Co on Zn's site"}, "method": {"name": "r²SCAN supercell at one k-point, searched from several starting structures in PBEsol, corrected for its size, and set against HSE06's band edges", "program": "VASP 6.6.1, with our DFT code for the band edges and the permittivity, and pydefect 0.10.1 for the correction", "known_error": "Twenty-nine levels of Ti to Cu, nearly all in tetrahedral semiconductors, were 0.2 eV from measured ones on average, but both in gaps of over 3.5 eV were 0.8 too high; formation energies were 0.5 eV off for Schottky and Frenkel pairs, nearly all in halides, and a like calculation of neutral oxygen vacancies was 0.8 eV off."}, "notes": ["Charges from +3 to −3 were calculated, in a supercell of 48 atoms whose images lie 10.3 Å apart. There, at one mean-value k-point, away from Γ, VASP relaxed 33 defect structures with PBEsol, and then, with r²SCAN, the best at each charge that the defect held. A relaxation stops, often at its first step in the second functional, once it is predicted to gain under 4 meV more in the first or 8 meV in the second, and that gain is counted. One that runs out of steps may have up to 50 meV left. The size correction (after Kumagai and Oba) uses a static permittivity of 12.2 to 12.3 by axis.", "Where Co has a partly filled d or f shell, its levels are less sure, since r²SCAN misplaces such a shell.", "The remaining notes are on the crystal's structure and ground state.", "The gap in r²SCAN is typically 20 to 30% too narrow, by our tests."], "caution": "Some of these results are doubtful; see the notes after them.", "structure": {"cell": {"a": 12.112, "b": 5.557, "c": 5.537, "beta": 116.85}, "sites": [["Zn", "4c", 0.1212, 0, 0.8621], ["Si", "4c", 0.1232, 0.514, 0.3786], ["As", "2a", 0, 0.2726, 0], ["As", "4c", 0.2499, 0.7599, 0.2611], ["P", "2b", 0, 0.74, 0.5]], "relaxed_in": "r²SCAN", "starting_structure": "a calculated one from the Materials Project"}, "values": {"host_band_gap_eV": 1.79, "stable_charges": [0, -1], "transition_levels": [{"charges": "0/-1", "above_valence_band_eV": 1.17, "below_conduction_band_eV": 0.62}], "formation_energy_with_fermi_level_at_valence_band_top_eV": {"+3": 1.88, "+2": 1.7, "+1": 1.14, "0": 1.02, "-1": 2.19, "-2": 4.41}, "formation_energy_with_fermi_level_in_mid_gap_eV": 1.02, "growth_for_these_energies": {"favours_the_defect": "most", "chemical_potentials_from_elements_at_0_K_eV": {"Co": -0.94, "Zn": -0.75}, "in_equilibrium_with": ["solid ZnSiAs₂ from the Materials Project", "solid SiAs (structure by analogy)", "solid CoP₃ from the Materials Project", "solid CoSi₂ from the Materials Project"]}, "unpaired_electrons": {"0": 3, "-1": 2}, "capture_of_a_carrier": {"charge_before": -1, "captures": "hole", "zero_phonon_line_eV": 1.17, "relaxation_energy_eV": 0.16, "mean_phonon_energy_meV": 27, "huang_rhys_factor": 5.8, "classical_barrier_to_nonradiative_capture_eV": 1.65, "emission_peak_if_radiative_eV": 1.01, "emission_width_at_300_K_eV": 0.22}}, "ground_state": {"method": "r²SCAN", "program": "our DFT code", "energy_above_hull_meV_per_atom": 4, "magnetic_order": "none"}, "notes_on_the_results": {"notes": ["Aligned by the mean electrostatic potential, HSE06's valence-band top lies 0.24 eV below r²SCAN's, and its conduction-band bottom 0.12 eV above r²SCAN's, whose gap is 1.43 eV with the supercell's settings. Unless it is said below, a deep level stays put while those edges move, so its depth changes by that edge's shift.", "No positive state was found to be stable in the gap (though the crossing (+1/0) lies only 0.12 eV inside the valence band).", "At a charge of 0, with three unpaired electrons and 86% of the atoms' spin on one Co, it has 1 P at 2.28 Å and 3 As at 2.38 Å, where Zn had 1 P at 2.37 Å and 3 As at 2.45 Å. At a charge of −1, with two unpaired electrons and 94% of the atoms' spin on one Co, it has 1 P at 2.22 Å and 3 As at 2.35 to 2.38 Å, where Zn had 1 P at 2.37 Å and 3 As at 2.45 Å.", "These energies put the crystal 4 meV per atom above its competing phases of other formulas, which is within the functional's error, so it is taken as level with them, which narrows the chemical potentials' range or fixes them.", "At a charge of −1 the defect can capture a hole from the valence-band top, which frees 1.17 eV. The atoms then move, by 2.0 amu^½ Å in mass-weighted distance, and give 0.16 eV to phonons, so the emission peaks at 1.01 eV. Of that relaxation, 0.02 eV is the correction for the cell's size, mostly for the ions' polarisation beyond it. The motion and its forces are only those within the cell. By the forces that set off that motion, the phonons' mean energy is 27 meV, and so the Huang–Rhys factor is 5.8. That makes the band 0.15 eV wide at half its height in the cold, and 0.22 eV at 300 K. The two states' parabolas cross 1.7 eV up, which is the classical barrier to capture without light. Any error in HSE06's gap passes into these energies. Stiff modes rule the phonons' mean energy, so the Huang–Rhys factor is a lower bound. This isn't the light of a transition within Co's own d or f shells, which wasn't calculated. In our tests in GaN, this method's emission peaks were 0.15 to 0.9 eV too low.", "With the Fermi level at the valence-band top, the formation energy is 6.86 eV at a charge of −3. By these runs that charge is never stable, and in a larger cell the defect may not keep it.", "At a charge of +2 and +1, where it isn't stable, the last carriers may be the band's own, which only so small a cell holds near the defect. Only the nearest neighbours are listed, so longer bonds may be left out."]}, "run_times": {"this_property": ["Our DFT code, r²SCAN single point (8 atoms, 60 k-points): 9 s on 4 vCPUs (AMD EPYC).", "Our DFT code, HSE06 single point with band energies (8 atoms, 5×5×5 k-mesh, bands at 3 k-points): 1.8 min on 16 vCPUs (AMD EPYC).", "Our DFT code, r²SCAN single point with band energies (8 atoms, 135 k-points, bands at 4 k-points): 13 s on 4 vCPUs (AMD EPYC).", "Our DFT code, r²SCAN DFPT Γ-point phonons, permittivity and Born charges with their ground state (8 atoms, 128 k-points, 9×9×9 k-mesh for the density and further k-points of its own for the field's response): 88 s on 16 vCPUs (AMD EPYC).", "pydefect, finite-size charge corrections, 37 runs: 1 to 3 s each on 4 vCPUs, summing to 71 s.", "Its runs, timed or not, include those on the perfect crystal, and any on an element, but not those behind its hull of competing phases."]}}